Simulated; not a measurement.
{"formula": "Na2CdGe2Se6", "space_group": "Cc", "property": "the gap and the moments in a hybrid functional", "method": {"name": "a hybrid functional, starting from the crystal as relaxed in r²SCAN+rVV10", "program": "dft", "settings": {"hybrid": "r2SCANh"}, "run_in": "r²SCANh", "as_run": ["The DFT code calculated the crystal as relaxed in r²SCAN+rVV10, with no atom moved, in r²SCANh, which has 10% exact exchange at every range, with the rest of exchange and correlation from r²SCAN."], "in_general": "Bands and any moments are made self-consistent in the hybrid from the ground state's magnetic order, with atoms held and without spin–orbit coupling. The less a crystal screens, the more exact exchange it needs. In our tests against 125 nonmagnetic solids' measured gaps, HSE06 was mostly nearer where PBE0 gave under 5 eV, which averaged 0.5 too wide. PBE0 was nearer above. Beyond 6.5 eV both fell short. The DFT code gives the levels and the moments, and our own scripts find the band edges among them."}, "notes": ["The DFT code calculated the crystal as relaxed in r²SCAN+rVV10, with no atom moved, in r²SCANh, which has 10% exact exchange at every range, with the rest of exchange and correlation from r²SCAN."], "values": {"band_gap_by_r²SCANh_in_eV": 2.5}, "structure": {"cell": {"a": 7.542, "b": 13.22, "c": 12.11, "beta": 98.49}, "sites": [["Na", "4a", 0, 0.0042, 0], ["Na", "4a", 0.1095, 0.3009, 0.633], ["Cd", "4a", 0.1692, 0.2515, 0.2906], ["Ge", "4a", 0.0483, 0.3599, 0.0106], ["Ge", "4a", 0.3589, 0.0228, 0.7623], ["Se", "4a", 0.0892, 0.0581, 0.2732], ["Se", "4a", 0.1279, 0.4333, 0.8438], ["Se", "4a", 0.3158, 0.3449, 0.1322], ["Se", "4a", 0.3433, 0.1884, 0.8182], ["Se", "4a", 0.3755, 0.2865, 0.4835], ["Se", "4a", 0.3898, 0.0034, 0.0697]], "relaxed_in": "r²SCAN+rVV10", "starting_structure": "a measured one from the Crystallography Open Database"}, "notes_on_the_results": {"notes": ["Band gap (r²SCANh): 2.50 eV, direct, at Γ. r²SCAN+rVV10's own gap is 1.91 eV, and direct."]}, "run_times": {"this_calculation": ["r²SCANh single point with band energies (22 atoms, 18 k-points, bands at 4 k-points): 79 s on 32 vCPUs (Intel Xeon)."]}}